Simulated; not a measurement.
{"formula": "BaMoO3(SeO3)", "space_group": "P2_1/c", "property": "relaxed structure and formation energy", "method": {"name": "r²SCAN", "program": "dft", "known_error": "On oxides and halides in our tests, it missed measured formation enthalpies by 0.07 eV per atom and volumes by 1% on average. Its competing phases and elements may have used one too. Put on one zero, their energies agreed within 0.13 meV per atom in nine of ten, but about one magnetic run in fifty ended in another state."}, "notes": ["A learned potential took the relaxation's first steps, and DFT finished it. No distortion of lower symmetry was looked for, except any that an order of spins or orbitals brings, so the crystal may be unstable against one.", "The hull is built from a list of measured and predicted phases of these elements, in the same method. Most of those were relaxed by a learned potential and then loosely by DFT, which in a few left the potential's cell as it was.", "In our tests the cohesive energies of 22 transition metals missed by 0.4 eV per atom on average, and a compound carries its elements' errors in proportion.", "A label such as O1 counts that element's sites, in the structure's order.", "The formation energy is relative to bcc Ba, bcc Mo, trigonal Se and O₂ molecules.", "Our list of phases has no other structure of this formula, so none was compared.", "In a wide-gap oxide of Ti, V, Nb, Ta, Mo or W, the gap in r²SCAN is typically 0 to 15% below the measured edge of absorption, by our tests."], "values": {"formation_energy_eV_per_atom": -2.094, "energy_above_hull_meV_per_atom": 0, "cohesive_energy_eV_per_atom": 5.12, "band_gap_eV": 3.42, "gap_is_direct": false, "least_direct_gap_eV": 3.55, "density_g_per_cm3": 5.06, "volume_Å3_per_atom": 14.89, "magnetic_order": "none", "dimensions_of_bonding": 3, "is_polar": false, "nearest_neighbours_Å": {"Se–O": 1.7, "Mo–O": 1.75, "Ba–O": 2.77}, "neighbours": {"Ba": "11 O at 2.77 to 3.35 Å [1 more O at 3.66 Å]", "Mo": "6 O (3 at 1.75 to 1.76 and 3 at 2.13 to 2.25 Å) [MoO₆ octahedron, uneven bonds, angles 71 to 104°]", "Se": "3 O (2 at 1.70 and 1 at 1.72 Å) [SeO₃ trigonal pyramid]", "O1": "1 Se at 1.70 Å, 1 Mo at 2.25 Å (Se–O–Mo 127°) and 2 Ba at 2.80 and 3.35 Å", "O2": "1 Se at 1.72 Å, 1 Mo at 2.21 Å (Se–O–Mo 118°) and 2 Ba at 2.82 and 3.08 Å", "O3": "1 Se at 1.70 Å, 1 Mo at 2.13 Å (Se–O–Mo 126°) and 1 Ba at 2.91 Å", "O4, O5 and O6": "1 Mo at 1.75 to 1.76 Å and 2 Ba at 2.77 to 3.00 Å"}, "shortest_distances_of_other_pairs_Å": {"Ba–Mo": 3.65}, "lowest_mixture_of_other_formulas": [{"formula": "BaMo2O5(SeO3)2", "space_group": "Cmc2_1", "share_of_atoms": 0.444, "formation_energy_eV_per_atom": -1.841, "structure_is_from": "the Materials Project"}, {"formula": "BaMoO4", "space_group": "I4_1/a", "share_of_atoms": 0.333, "formation_energy_eV_per_atom": -2.761, "structure_is_from": "the Materials Project"}, {"formula": "BaSe2O5", "space_group": "P2_1/c", "share_of_atoms": 0.222, "formation_energy_eV_per_atom": -1.591, "structure_is_from": "the Materials Project"}], "energy_above_that_mixture_meV_per_atom": -2}, "structure": {"cell": {"a": 6.274, "b": 10.217, "c": 8.399, "beta": 95.21}, "sites": [["Ba", "4e", 0.2335, 0.1906, 0.0124], ["Mo", "4e", 0.2731, 0.5793, 0.2319], ["Se", "4e", 0.2084, 0.6025, 0.8243], ["O", "4e", 0.0611, 0.0173, 0.2254], ["O", "4e", 0.0834, 0.7388, 0.7409], ["O", "4e", 0.1058, 0.6137, 0.0043], ["O", "4e", 0.3114, 0.088, 0.6982], ["O", "4e", 0.3163, 0.5894, 0.4414], ["O", "4e", 0.4927, 0.153, 0.3258]], "relaxed_in": "r²SCAN", "before_relaxation": {"source": "a calculated one from the Materials Project", "space_group": "P2_1/c", "cell": {"a": 6.375, "b": 10.351, "c": 8.565, "beta": 94.82}, "sites": [["Ba", "4e", 0.2354, 0.1914, 0.0117], ["Mo", "4e", 0.273, 0.5794, 0.2305], ["Se", "4e", 0.2079, 0.6017, 0.8228], ["O", "4e", 0.0587, 0.0182, 0.2253], ["O", "4e", 0.0838, 0.7388, 0.7398], ["O", "4e", 0.1077, 0.6145, 0.0033], ["O", "4e", 0.3152, 0.0887, 0.6965], ["O", "4e", 0.319, 0.5877, 0.4393], ["O", "4e", 0.4907, 0.1534, 0.3259]]}}, "notes_on_the_results": {"notes": ["Through its 11 O, Ba shares faces with 2 Ba and 1 Mo, edges with 2 Ba, 3 Mo and 2 Se, and corners with 2 Mo and 1 Se. Through its 6 O, Mo shares a face with 1 Ba, edges with 3 Ba, and corners with 2 Ba and 3 Se. Through its 3 O, Se shares edges with 2 Ba, and corners with 1 Ba and 3 Mo.", "The relaxed crystal is itself among the listed phases, one from the Materials Project, and the Materials Project or the COD lists a sample in its space group.", "No moments survive from a start with parallel spins.", "The band gap is indirect, from the zone-boundary point k = (0.5, 0.5, −0.5) to Γ. The least direct gap lies at the zone-boundary point k = (0.5, 0, 0). Here k is in the reciprocal axes of the conventional cell."]}, "run_times": {"relaxation_and_ground_state": ["The learned potential PET-MAD, first guess at the structure, which DFT may not use (36 atoms): 11 s on 4 vCPUs (AMD EPYC).", "r²SCAN single point, 2 runs (36 atoms): 18 s (24 k-points, spin-polarised) and 18 s (72 k-points) on 16 vCPUs (AMD EPYC).", "r²SCAN relaxation (36 atoms, 24 k-points, 7 steps): 19 s on 16 vCPUs (AMD EPYC).", "r²SCAN single point with band energies, 2 runs (36 atoms, 24 k-points): 14 s (bands at 16 k-points) and 19 s (bands at 41 k-points) on 16 vCPUs (AMD EPYC).", "Together these used 24 vCPU-minutes."]}}